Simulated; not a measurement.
{"film": "amorphous In–Ga–Zn oxide (In:Ga:Zn = 2:2:1)", "defect": "a proton", "series": "Protons in whole cells of amorphous In–Ga–Zn oxides, from film to film", "method": "Plane-wave PAW DFT in our DFT code, at the one k-point (¼, ¼, ¼) and at the film's own fixed lattice. r²SCAN found the structures, with the middle of a smooth cutoff at 330 eV in the searches and then at 540 eV. HSE06, DD-PBE0 and HISS are single points at those structures, at 510 eV. DD-PBE0 has 1/ε∞ = 0.278 of exact exchange, by the film's calculated ε∞, and HISS is a double range-separated hybrid. An even number of electrons was relaxed without spin, and then tested for a lower magnetic state in r²SCAN, but not in the hybrids. \"HSE06, relaxed\" has each structure converged again in HSE06. The search alone was at the k-point (½, ½, ½). A site is named by the metals about its O in the perfect film. The proton was relaxed from three starts on every O, and from more on the lower ones, with no anneal of the film. The hydride was relaxed in holes throughout the cell, and again about the lowest. A minimum or a hop wasn't kept if its atoms that move over 0.5 Å are 20 or more, and form a chain across the cell, and so join their own images. A glass can relax for good when it's disturbed. So at low or limiting minima the defect was undone and the film relaxed, and any gain of over 0.05 eV was added back there, and at each minimum that is nearer to that film than to the first. That test can miss a gain, so a low site may still owe some of its depth to one. It can also find a gain that a form hadn't taken, which puts that form too high. At −1, H was also searched throughout the cell as a hydroxyl beside two electrons that metals trap, mostly by drawing two metals together as the O between them made way. That search was at (¼, ¼, ¼), and passed over any form whose undoing left the glass itself lower. Each such form has its own correction for images. It had no hops, so how fast it arises is unknown. Hops between those minima were then tried in rounds, the likeliest to carry the flow first, by nudged elastic bands or from guessed saddles, and each saddle was converged and relaxed down both sides. It gets the lesser of their gains, and lies no lower than either. A converged elastic band also joins its own ends, at its top, and a low one that failed to was run longer, with twice the images. A band can step over a narrow saddle or a gain, or pass through a minimum or a hop that spans the cell, and so may join its ends too low. The search paired only minima whose O lie within 3.5 Å in the perfect film, and tried at most two hops between two O. But the film can shift two O together, so a last stage also allowed pairs whose O lie further apart, and any hop that was guessed to be low. It tried those that were likely to lower the way across, in up to six rounds. The long-range barrier is the top of the lowest way that was found from a site to its own periodic image, over the cell's lowest site, without the zero-point energy. The diffusivity D is that of one defect in equilibrium on the whole periodic network, as the mean of three axes. The search aims at the lowest way in any direction, so D is often that of one channel, which repeats from cell to cell. Rates are from harmonic transition-state theory with quantum modes and no thermal expansion, times Skodje and Truhlar's tunnelling factor for a parabolic barrier. A prefactor is one saddle's rate divided by exp(−barrier/kT), so it includes the zero-point energy, which the barrier leaves out. Every method's rate has r²SCAN's prefactor, in which any other mode within 15 cm⁻¹ of zero counts as 15. The modes are the whole cell's, at the search's settings. A site's share of the time includes its vibrations' free energy, and a rate from the lowest site counts only for that site's share. Only the sites and saddles that matter most were converged at 540 eV, and have their own hybrids and modes. The rest keep the search's energies, moved as those moved on average, though a hybrid can reorder them by a few tenths of an eV. A linear fit of ours, of the hybrids' energies to interatomic distances, then picked any further minima of charge +1 that a hybrid might put under the lowest, and up to three of those were converged too. One was passed over if it lay in another relaxed film, or if its own or a neighbour's undoing showed a gain in r²SCAN, or by that fit one of over half its depth in a hybrid. No value is the fit's. It also picked saddles to converge, where their assumed heights made a hybrid's way across seem too low or too high. A step's free energy is never taken as lower than that of either end. Where unconverged minima more than halved D in that way, the weightiest were converged too. A missed hop would make D too low, and a missed deeper site too high. A real film also has rarer and deeper sites than one cell, and other defects that trap, so fewer defects should move more slowly there. A formation energy has the Fermi level at the same method's conduction edge, with the atoms at rest, counts O from ½O₂ and H from ½H₂, and has Kumagai and Oba's correction for a charge's images, as the mean over the cell's converged structures at that charge. The level is the Fermi level at which the lowest forms that were found at the two charges tie, wherever they lie in the cell. It's counted from that edge, so one in the gap is negative. D at the edge is for the Fermi level at the conduction edge, if the proton freely becomes the cell's lowest hydride or, where that was searched, its lowest hydroxyl beside two trapped electrons, which are assumed not to move. It counts H's own three modes in each. A hydride can in fact hop, which may raise it by several decades where the (+1/−1) level is in the gap, while a lower form at −1 would lower it. In, Ga and Zn count as bonded to O within 2.65, 2.35 and 2.5 Å, and to H within 2.45, 2.2 and 2.25. A bond to O is broken or made if it passes that by 0.15 Å on both sides.", "film's_making": "The film is modelled by 8 cubic, periodic and stoichiometric cells of 168 atoms, with no surface and no hydrogen of their own. A learned potential cooled each from a melt, at 10 K/ps from 1,900 to 700 K, at no pressure. r²SCAN relaxed the cells to zero pressure, though a cube keeps a shear stress of about 1 GPa, and aged them: it put a vacancy (neutral, and +2) or a proton at each O, or a hydride beside each metal atom, relaxed, undid that and relaxed again, and kept any form that was over 0.04 eV lower with no O–O or metal–metal bond. A wider search can still find lower ones. A sputtered or ALD film isn't made so, and its structure may differ.", "known_errors": "In six cells of different compositions, r²SCAN's search went on with more starts at every O and about 70% more hops, but within its limits on which minima it pairs. That moved the barrier by at most 0.04 eV (3%), and D at 300 °C by at most 0.4 of a decade. An anneal by a learned potential, of 32 ps at up to 900 K, then led to a deeper site in two, by 0.12 and 0.18 eV (9 and 15% of the barrier, and about a decade in D), or in all six, by up to 0.5, if changes that span the cell count. In 14 cells the lowest site and the two weightiest saddles were converged again in a cell eight times as large, in r²SCAN at the lower cutoff and with no new search. The heights of 27 saddles moved by 0.12 eV (root mean square; 9% of the mean barrier), and by up to 0.3, while 1 didn't converge. None of those cells was of lowered density. Some of a site's depth in a hybrid may be a gain of the film's that r²SCAN lacks. The remaining tests were of single hops in such films. At the full cutoff and with opposite finite differences, 12 hops' r²SCAN prefactors moved by 0.08 of a decade (root mean square; 20%), but the harmonic approximation itself wasn't tested. At the same structures, 31 r²SCAN barriers differed in VASP by 0.05 eV (root mean square; 6%). Against the RPA at the same structures, 36 barriers of defects with H were on average 12% lower in r²SCAN, and 7 to 8% in HSE06 and DD-PBE0, while HISS's scattered by 12%. For 24 of bare vacancies, the root mean square difference was 5% in HSE06 and DD-PBE0, 10% in r²SCAN and 14% in HISS.", "lab_check": "For H⁺ in crystalline In₂O₃, HSE06's diffusivity at 450 °C was 6 times the measured one, within our bar of 30 times, but its activation energy was 44% (0.21 eV) too high, which misses our bar of 25%. In amorphous InGaZnO₄, HSE06's diffusivity (a geometric mean of eight cells) was off from four measured ones by a factor of 12 (from the logarithms' root mean square), within the bar of 30, being about 12 times too low at 100 °C and 19 times too high at 400. Its activation energy was 54% (0.44 eV) over the slope through those four, which misses the bar of 25%, and the other methods' were 46 to 68% over. The search was widened after the first comparison, in which HSE06 had a factor of 14 and 61%. The four are from one study, by way of a later paper's figure, of films rich in H whose ratio we took to be 1:1:1, and don't lie on one line: deuterium's slope up to 200 °C is 0.89 eV, and H's from 300 °C is 1.29. In crystalline ZnO, where we set no bar as measured slopes disagree, HSE06's diffusivity at 300 °C was about 85 times two measured ones, which traps may lower. Models of films' anneals and transistors' drift that were built on like calculations have missed their tests against measurements.", "cell": {"name": "cell 2", "atoms": "In28 Ga28 Zn14 O98", "side_Å": 12.9, "film's_density_g/cm³": 5.88, "defects_per_cm³": "5e+20"}, "search": "438 relaxations and 378 tried hops (18 of them in the last stage) gave 391 minima and 277 saddles that were kept. Of those, 7 sites and 18 tops were converged at 540 eV and kept, which in r²SCAN at 300 °C have 94% of the defect's time and 70% of the resistance. The main ones are given.", "lowest_sites": [{"site": "O 99 (In2Zn)", "hydrogen": [{"nearest_O_Å": 1.018, "next_O_Å": 1.52, "between_those_O_Å": 2.53, "nearest_O's_metals": "Zn at 1.99 Å (4 O), In at 2.20 Å (5 O), In at 2.44 Å (6 O)", "Bader_charge_e": 0.63}], "film's_change": {"furthest_move": "Ga by 0.95 Å", "move_over_0.5_Å": "1 Ga, 2 In, 1 Zn and 2 O", "bonds_broken": "3 In–O, 1 Ga–O and 1 Zn–O", "bonds_made": "2 In–O, 1 Ga–O and 1 Zn–O"}, "over_the_lowest_eV": {"r²SCAN": 0.0, "HSE06": 0.0, "DD-PBE0": 0.0, "HISS": 0.0, "HSE06, relaxed": 0.0}, "share_of_the_defect's_time_in_r²SCAN": {"100 °C": "13%", "400 °C": "8%"}}, {"site": "O 99 (In2Zn)", "hydrogen": [{"nearest_O_Å": 1.009, "next_O_Å": 1.56, "between_those_O_Å": 2.56, "nearest_O's_metals": "Zn at 1.99 Å (4 O), In at 2.17 Å (5 O), In at 2.59 Å (6 O)", "Bader_charge_e": 0.63}], "film's_change": {"furthest_move": "In by 0.79 Å", "move_over_0.5_Å": "1 In, 1 Zn and 4 O", "bonds_broken": "1 In–O and 1 Zn–O", "bonds_made": "1 In–O, 1 Ga–O and 1 Zn–O"}, "over_the_lowest_eV": {"r²SCAN": 0.01, "HSE06": 0.07, "DD-PBE0": 0.08, "HISS": 0.13, "HSE06, relaxed": 0.07}, "share_of_the_defect's_time_in_r²SCAN": {"100 °C": "24%", "400 °C": "15%"}}, {"site": "O 146 (Ga2Zn)", "hydrogen": [{"nearest_O_Å": 0.974, "next_O_Å": 2.0, "between_those_O_Å": 2.85, "nearest_O's_metals": "Ga at 1.89 Å (5 O), Ga at 2.11 Å (5 O), Zn at 2.40 Å (5 O)", "Bader_charge_e": 0.61}], "film's_change": {"furthest_move": "Zn by 0.72 Å", "move_over_0.5_Å": "1 Zn, 2 O and 2 In", "bonds_broken": "3 In–O and 1 Zn–O", "bonds_made": "2 In–O, 1 Ga–O and 1 Zn–O"}, "over_the_lowest_eV": {"r²SCAN": 0.03, "HSE06": 0.1, "DD-PBE0": 0.1, "HISS": 0.15, "HSE06, relaxed": 0.09}, "share_of_the_defect's_time_in_r²SCAN": {"100 °C": "33%", "400 °C": "33%"}}], "lowest_way_across_in_r²SCAN": {"steps": 36, "sites": "O 76 (In2Zn), O 152 (InGaZn), O 83 (InZn2), O 167 (In3Zn), O 137 (In3), O 98 (In3Zn), O 131 (In3), O 99 (In2Zn), O 75 (InGaZn), O 147 (In2GaZn), O 141 (Ga2Zn), O 85 (In2Ga), O 123 (In2Ga), O 122 (InGaZn), O 87 (In2Ga), O 76 (In2Zn)"}, "limiting_steps": [{"step": "the proton moves to another O", "top": "a saddle", "sites": ["In2Ga", "In2Zn"], "H_moves_Å": 1.44, "film's_change": {"furthest_move": "O by 0.45 Å"}, "hydrogen": [{"nearest_O_Å": 1.177, "next_O_Å": 1.27, "between_those_O_Å": 2.38, "nearest_O's_metals": "In at 2.05 Å (5 O), Zn at 2.11 Å (4 O), In at 2.13 Å (5 O)", "Bader_charge_e": 0.6}], "atoms_within_3.5_Å_of_the_moving_H_xyz": "H 0.00 0.00 0.00; O 0.28 -0.52 -1.02; O -0.85 0.54 0.79; In -1.70 0.19 -1.30; In 2.04 0.48 -1.34; In -0.70 -1.11 2.21; Zn 0.22 -2.62 -0.75; O 1.67 2.17 -0.13; O 0.73 -2.42 1.25; Ga -0.90 2.49 1.00; O 0.92 0.33 2.92; O -2.17 2.16 -0.82; O 3.17 -0.22 0.23; O -1.68 -2.59 -0.94", "imaginary_wavenumber_cm⁻¹": 836, "over_the_lowest_site_eV": {"r²SCAN": 1.32, "HSE06": 1.52, "DD-PBE0": 1.56, "HISS": 1.83, "HSE06, relaxed": 1.51}, "prefactor_from_r²SCAN's_lowest_site_THz": {"100 °C": 280.0, "200 °C": 130.0, "300 °C": 83.0, "400 °C": 62.0}, "share_of_the_network's_resistance_in_r²SCAN": {"100 °C": "22%", "400 °C": "5%"}, "sets_the_barrier_in": ["r²SCAN", "HSE06", "DD-PBE0", "HSE06, relaxed"]}, {"step": "the proton moves to another O", "top": "a saddle", "sites": ["In2GaZn", "GaZn2"], "H_moves_Å": 1.24, "film's_change": {"furthest_move": "Zn by 0.87 Å", "move_over_0.5_Å": "1 Zn and 2 O", "bonds_broken": "2 In–O and 1 Zn–O", "bonds_made": "1 Ga–O and 1 Zn–O"}, "hydrogen": [{"nearest_O_Å": 1.103, "next_O_Å": 1.41, "between_those_O_Å": 2.48, "nearest_O's_metals": "Ga at 1.90 Å (4 O), Zn at 2.05 Å (4 O), Zn at 2.33 Å (5 O)", "Bader_charge_e": 0.61}], "atoms_within_3.5_Å_of_the_moving_H_xyz": "H 0.00 0.00 0.00; O 0.70 -0.49 0.69; O -0.69 0.37 -1.17; Zn 1.95 -0.16 -0.90; Ga 0.28 -2.33 0.53; In -2.28 -1.02 -1.23; O 1.97 1.69 -1.04; In 0.07 2.27 -1.75; O -0.95 -2.64 -0.81; O -2.60 1.38 1.09; Zn 1.97 0.49 2.39; O 1.66 -1.62 -2.21; In -1.62 0.96 2.91; O 1.86 2.41 1.67", "imaginary_wavenumber_cm⁻¹": 227, "over_the_lowest_site_eV": {"r²SCAN": 1.37, "HSE06": 1.55, "DD-PBE0": 1.6, "HISS": 1.8, "HSE06, relaxed": 1.53}, "prefactor_from_r²SCAN's_lowest_site_THz": {"100 °C": 2800.0, "200 °C": 1600.0, "300 °C": 1100.0, "400 °C": 890.0}, "share_of_the_network's_resistance_in_r²SCAN": {"100 °C": "17%", "400 °C": "6%"}}, {"step": "the proton moves to another O", "top": "a saddle", "sites": ["InGa2", "InGaZn"], "H_moves_Å": 2.52, "film's_change": {"furthest_move": "O by 0.79 Å", "move_over_0.5_Å": "4 O, 1 Ga and 1 Zn", "bonds_broken": "3 In–O and 1 Zn–O", "bonds_made": "1 Ga–O and 1 Zn–O"}, "hydrogen": [{"nearest_O_Å": 1.22, "next_O_Å": 1.26, "between_those_O_Å": 2.47, "nearest_O's_metals": "Ga at 1.89 Å (5 O), Zn at 2.03 Å (5 O), In at 2.24 Å (4 O)", "Bader_charge_e": 0.61}], "atoms_within_3.5_Å_of_the_moving_H_xyz": "H 0.00 0.00 0.00; O 0.54 -0.37 -1.03; O -0.66 0.30 1.03; Ga -2.20 -0.26 -0.27; O -1.58 1.35 -1.15; Ga 0.34 -0.74 2.25; Ga 0.09 1.07 -2.17; Zn 2.40 -0.53 -0.23; O 2.12 -0.68 1.69; O -1.97 -2.13 -0.41; O 2.64 1.52 -0.05; O -0.18 -2.44 1.81; In 0.70 -2.23 -2.26; In -1.20 2.25 2.29; O 0.70 2.75 -1.98", "imaginary_wavenumber_cm⁻¹": 993, "over_the_lowest_site_eV": {"r²SCAN": 1.51, "HSE06": 1.73, "DD-PBE0": 1.78, "HISS": 2.05, "HSE06, relaxed": 1.73}, "prefactor_from_r²SCAN's_lowest_site_THz": {"100 °C": 19000.0, "200 °C": 6300.0, "300 °C": 3400.0, "400 °C": 2300.0}, "share_of_the_network's_resistance_in_r²SCAN": {"100 °C": "12%", "400 °C": "15%"}}, {"step": "the proton moves to another O, with its O–H bond whole at the top", "top": "a saddle", "sites": ["Ga2Zn", "In2Ga"], "H_moves_Å": 2.66, "film's_change": {"furthest_move": "O by 0.94 Å", "move_over_0.5_Å": "1 O", "bonds_broken": "1 In–O and 1 Ga–O"}, "hydrogen": [{"nearest_O_Å": 0.978, "next_O_Å": 1.85, "between_those_O_Å": 2.72, "nearest_O's_metals": "Ga at 1.87 Å (4 O), In at 2.22 Å (5 O), In at 2.58 Å (6 O)", "Bader_charge_e": 0.6}], "atoms_within_3.5_Å_of_the_moving_H_xyz": "H 0.00 0.00 0.00; O -0.16 0.25 -0.93; O 1.13 -0.80 1.23; Ga 0.44 2.01 -0.74; In -0.80 -1.85 -1.26; O -1.65 -1.73 0.61; Ga -0.43 -1.56 1.96; O 0.35 2.46 1.01; O -2.32 1.32 0.85; In 1.30 1.10 2.36; O -0.76 -0.04 2.97; O 2.13 1.97 -1.41; Ga 2.60 -1.81 0.72; O 3.00 -1.08 -0.97; O -0.93 2.79 -1.74; In -1.95 0.99 -2.64", "imaginary_wavenumber_cm⁻¹": 474, "over_the_lowest_site_eV": {"r²SCAN": 1.47, "HSE06": 1.62, "DD-PBE0": 1.63, "HISS": 1.76, "HSE06, relaxed": 1.62}, "prefactor_from_r²SCAN's_lowest_site_THz": {"100 °C": 660.0, "200 °C": 600.0, "300 °C": 590.0, "400 °C": 590.0}, "share_of_the_network's_resistance_in_r²SCAN": {"100 °C": "0%", "400 °C": "0%"}, "sets_the_barrier_in": ["HISS"]}], "long-range_barrier_eV": {"r²SCAN": 1.32, "HSE06": 1.52, "DD-PBE0": 1.56, "HISS": 1.76, "HSE06, relaxed": 1.51}, "its_range_across_methods": {"eV": 0.44, "percent_of_their_mean": 29}, "that_barrier_plus_the_lowest_site's_formation_energy_eV": {"r²SCAN": -0.09, "HSE06": 0.16, "DD-PBE0": 0.59, "HISS": 0.63, "HSE06, relaxed": 0.2}, "level_(+1/−1)_between_the_lowest_forms,_with_H⁻_alone_at_−1,_from_the_conduction_edge_eV": {"r²SCAN": 0.89, "HSE06": 0.78, "DD-PBE0": 0.37, "HISS": 0.41, "HSE06, relaxed": 0.74}, "that_level_with_the_lower_of_H⁻_and_a_hydroxyl_beside_two_trapped_electrons_eV": {"r²SCAN": 0.78, "HSE06": 0.62, "DD-PBE0": 0.24, "HISS": 0.32, "HSE06, relaxed": 0.58}, "methods_agree_on_that_one's_sign": true, "diffusivity": {"100 °C": {"log10_of_D_in_cm²/s": {"r²SCAN": -18.0, "HSE06": -19.9, "DD-PBE0": -20.5, "HISS": -23.4, "HSE06, relaxed": -19.9}, "range_in_decades": 5.4, "log10_of_D_at_the_edge": "the same", "proton's_over_deuteron's_in_r²SCAN": 3.0}, "200 °C": {"log10_of_D_in_cm²/s": {"r²SCAN": -14.5, "HSE06": -15.9, "DD-PBE0": -16.3, "HISS": -18.5, "HSE06, relaxed": -15.9}, "range_in_decades": 4.0, "log10_of_D_at_the_edge": "the same", "proton's_over_deuteron's_in_r²SCAN": 2.4}, "300 °C": {"log10_of_D_in_cm²/s": {"r²SCAN": -12.2, "HSE06": -13.3, "DD-PBE0": -13.6, "HISS": -15.3, "HSE06, relaxed": -13.3}, "range_in_decades": 3.2, "log10_of_D_at_the_edge": "the same", "proton's_over_deuteron's_in_r²SCAN": 2.0}, "400 °C": {"log10_of_D_in_cm²/s": {"r²SCAN": -10.5, "HSE06": -11.4, "DD-PBE0": -11.7, "HISS": -13.1, "HSE06, relaxed": -11.4}, "range_in_decades": 2.6, "log10_of_D_at_the_edge": "the same", "proton's_over_deuteron's_in_r²SCAN": 1.8}}, "Arrhenius_fit_of_D": {"activation_energy_eV": {"r²SCAN": 1.24, "HSE06": 1.41, "DD-PBE0": 1.46, "HISS": 1.71, "HSE06, relaxed": 1.4}, "log10_of_D0_in_cm²/s": {"r²SCAN": -1.2, "HSE06": -0.9, "DD-PBE0": -0.8, "HISS": -0.3, "HSE06, relaxed": -1.0}}, "notes": ["The defect was undone at 77 minima of charge +1, and the film gained under 0.05 eV at each."], "run_times": ["rough r²SCAN relaxations of a search, in our DFT code, 59 runs (168 atoms): 48 to 245 s each on 4 vCPUs (AMD EPYC, Intel Xeon).", "rough r²SCAN searches for saddles, from guesses or nudged elastic bands, with their descents, in our DFT code, 120 runs (169 atoms): 694 to 4,235 s each on 4 vCPUs (AMD EPYC, Intel Xeon).", "rough r²SCAN nudged elastic bands with twice the images, and their saddles and descents, in our DFT code (169 atoms): 933 s on 8 vCPUs (AMD EPYC).", "rough r²SCAN searches for saddles, from guesses or nudged elastic bands, with their descents, in our DFT code, 18 runs (169 atoms): 61 to 499 s each on 8 vCPUs (AMD EPYC, Intel Xeon).", "rough r²SCAN relaxations of a search, in our DFT code, 24 runs (168 atoms): 25 to 296 s each on 8 vCPUs (AMD EPYC, Intel Xeon).", "r²SCAN relaxation and single point, in our DFT code, 7 runs (169 atoms): 12 to 18 s each on one H200.", "single points in HSE06, DD-PBE0, HISS, with the search for lower states, in our DFT code, 17 runs (169 atoms): 37 to 67 s each on one H200.", "HSE06 relaxation and single point, in our DFT code, 7 runs (169 atoms): 21 to 32 s each on one H200.", "the whole cell's rough r²SCAN force constants, by finite differences, in our DFT code, 17 runs (169 atoms): 118 to 164 s each on one H200.", "r²SCAN saddle search and single point, in our DFT code, 10 runs (169 atoms): 13 to 22 s each on one H200.", "HSE06 saddle search and single point, in our DFT code, 10 runs (169 atoms): 28 to 50 s each on one H200.", "the molecule H₂ in each method, in our DFT code (2 atoms): 50 s on one H200.", "r²SCAN saddle search and single point, in our DFT code, 8 runs (169 atoms): 206 to 309 s each on 8 vCPUs (AMD EPYC, Intel Xeon).", "single points in HSE06, DD-PBE0, HISS, with the search for lower states, in our DFT code, 8 runs (169 atoms): 39 to 60 s each on one H100.", "HSE06 saddle search and single point, in our DFT code, 8 runs (169 atoms): 31 to 47 s each on one H100.", "the whole cell's rough r²SCAN force constants, by finite differences, in our DFT code, 8 runs (169 atoms): 128 to 167 s each on one H100."]}